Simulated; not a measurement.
{"title": "H* + H* → H₂(g), at two bonded surface atoms (Al–H and N–H) on AlN(10-10)", "sort": "recombinative desorption", "process": "epitaxy on AlN from the vapour, or its doping, pretreatment or contamination", "equation": "H* + H* → H₂(g)", "surface": "AlN(10-10): the unreconstructed m-plane. It is clean but for the reacting site. The site is two bonded surface atoms (Al and N), which each bear H. In the equation, * marks a group on the surface.", "series": [{"series": "recombinative desorption, as the crystal changes (reaction: H* + H* → H₂(g); face: (10-10); cover of the other sites: none; site: two bonded surface atoms)", "what_changes": "the crystal", "here": "AlN, at two bonded surface atoms (Al–H and N–H)"}, {"series": "recombinative desorption, as the reaction changes (crystal: AlN; face: (10-10); cover of the other sites: none; site: two bonded surface atoms)", "what_changes": "the reaction", "here": "H* + H* → H₂(g), at two bonded surface atoms (Al–H and N–H)"}, {"series": "recombinative desorption, as the face changes (reaction: H* + H* → H₂(g); crystal: AlN; cover of the other sites: none; at two bonded surface atoms (Al–H and N–H))", "what_changes": "the face", "here": "(10-10)"}, {"series": "recombinative desorption, as the site changes (reaction: H* + H* → H₂(g); crystal: AlN; face: (10-10); cover of the other sites: none)", "what_changes": "the site", "here": "at two bonded surface atoms (Al–H and N–H)"}], "method": {"slab": "The slab has 6 atomic layers, and was built at the bulk's r²SCAN+rVV10 lattice constants. Its lowest two layers are held, as is the underside's ending of H. The top's reconstruction and cover were chosen, and weren't tested against others. For this record DFT relaxed all but the 48 held atoms of the slab's 114 (Al₄₈N₄₈H₁₈), in a periodic cell of 12.42 by 9.95 Å at 90° (1.23 nm²) that is 22.5 Å high.", "dft": "Plane-wave PAW DFT in our DFT code, with a cutoff of 510 eV (around which the plane waves fade out), a 2×2 mesh of k-points shifted from Γ by 0.5 and 0.5 of a step, Gaussian smearing of 0.02 eV and a dipole correction. Each gas is one molecule in a box, at the same cutoff. Structures were converged on r²SCAN+rVV10's own forces, to 0.03 eV/Å unless a doubt says otherwise, by our optimiser, in which a learned potential only chooses the next point. Each energy is then a single point with a search for lower electronic states, magnetic ones included. The values in HSE06-D3(BJ), rev-vdW-DF2, RPBE and ωB97M-V are such single points on r²SCAN+rVV10's structures, and not those methods' own minima or saddles. RPBE has no dispersion term, so can put a state that dispersion binds, as it does a large adsorbed molecule, far too high.", "search": "Paths were searched with the potential PET-MAD (PET-MAD-S 1.6, learned from r²SCAN without spin), with D3(BJ) added. From 1 choice of reacting atoms it relaxed 95 poses with the bonds half made, tried to climb from 1 of them to saddles, and drove the bonds from 10 other starts, and found 10 paths, repeats included. One of the lowest paths was then tried in DFT. Each saddle has a negative curvature in DFT, and was followed down on both sides. A lower path, or another reaction altogether, may exist.", "zero_point_terms": "They are harmonic, from the vibrations of 8 atoms at and around the reacting bonds, with all the others held. Each is for r²SCAN+rVV10's own states, and needn't suit a method whose value is between others.", "warnings": "The optimiser's points go through the program's interface for dynamics, which can warn of a trajectory's energy whenever the search jumps to an unrelated structure. A real change of electronic state at a given structure shows against its single point, and is then listed as a doubt."}, "known_errors": ["This sort of step missed our check against measurements. Against 6 measured barriers to the desorption of H₂ from Si, Ge and diamond, and of HCl and HBr from Ge, with zero-point terms added and the lowest of our mechanisms for each, r²SCAN+rVV10 was off by 0.33 eV on average (15% of their mean size), and too high in 4. On the same structures the error was 0.34 eV (15%) in HSE06-D3(BJ), 0.43 eV (19%) in rev-vdW-DF2, 0.49 eV (21%) in RPBE. Of 8 differences over 0.3 eV between those cases, r²SCAN+rVV10 had the right sign in 8, and was off by 0.63 eV (39%) on average. Most of the references rest on desorption peaks with an assumed prefactor, and are uncertain by about 15%. The largest misses, on diamond, are each for one mechanism. ", "In 94 random steps of this kind, a second search with two to four times the tries found a path more than 0.1 eV lower, or one with no barrier, in 6, where barriers averaged 1.0 eV. Six slower ones hadn't ended, and neither search can find a mechanism that wasn't among its routes.", "On our structures, mostly of non-metals, VASP's single points repeated 133 of r²SCAN+rVV10's barriers to 0.008 eV on average (1% of their mean size), and 159 reaction energies to 0.012 eV (1%). A finer k-mesh moved such values by under 0.01 eV on average (under 1%), and by 0.17 eV at most.", "Energies are electronic ones, extrapolated to no smearing, with no zero-point, thermal or entropy terms and no spin–orbit coupling. They hold for this slab and coverage, and the slab's size wasn't varied for this case."], "reacting_bonds": {"site_and_mechanism": "the two groups join and leave", "bonds_to_form": ["H113–H114"], "bonds_to_break": ["Al2–H113", "N6–H114"]}, "outcome": "One saddle was found on the path.", "values": [{"quantity": "barrier", "definition": "The energy of the saddle less that of the surface before the step.", "eV": {"r²SCAN+rVV10": 1.86, "HSE06-D3(BJ)": 1.94, "rev-vdW-DF2": 1.8, "RPBE": 1.82, "ωB97M-V": 2.07}, "agreement": "The slab's 4 methods with dispersion span 0.27 eV, or 15% of r²SCAN+rVV10's value.", "zero_point_term_to_add_eV": {"r²SCAN+rVV10": -0.11}}, {"quantity": "reverse barrier", "definition": "The energy of the saddle less that of the path's end.", "eV": {"r²SCAN+rVV10": 0.42, "HSE06-D3(BJ)": 0.44, "rev-vdW-DF2": 0.45, "RPBE": 0.46, "ωB97M-V": 0.57}, "agreement": "The slab's 4 methods with dispersion span 0.15 eV, or 36% of r²SCAN+rVV10's value.", "zero_point_term_to_add_eV": {"r²SCAN+rVV10": -0.02}}, {"quantity": "reaction energy", "definition": "The energy of the products apart less that of the surface before the step. It's negative where the step releases energy. The surface after is the lowest of 2 relaxed forms.", "eV": {"r²SCAN+rVV10": 1.71, "HSE06-D3(BJ)": 1.82, "rev-vdW-DF2": 1.56, "RPBE": 1.41, "ωB97M-V": 1.76}, "agreement": "The slab's 4 methods with dispersion agree on the sign, and span 0.26 eV, or 15% of r²SCAN+rVV10's value. RPBE, without dispersion, has the same sign as r²SCAN+rVV10.", "zero_point_term_to_add_eV": {"r²SCAN+rVV10": -0.22}}, {"quantity": "reaction energy before anything leaves", "definition": "The energy of the path's end less that of the surface before the step.", "eV": {"r²SCAN+rVV10": 1.43, "HSE06-D3(BJ)": 1.5, "rev-vdW-DF2": 1.35, "RPBE": 1.36, "ωB97M-V": 1.49}, "agreement": "The slab's 4 methods with dispersion agree on the sign, and span 0.15 eV, or 10% of r²SCAN+rVV10's value. RPBE, without dispersion, has the same sign as r²SCAN+rVV10.", "zero_point_term_to_add_eV": {"r²SCAN+rVV10": -0.08}}, {"quantity": "desorption energy of what leaves", "definition": "The energy of the products apart less that of the path's end. It includes the surface's relaxation afterwards, and no barrier to it was searched for.", "eV": {"r²SCAN+rVV10": 0.28, "HSE06-D3(BJ)": 0.31, "rev-vdW-DF2": 0.21, "RPBE": 0.05, "ωB97M-V": 0.26}, "agreement": "The slab's 4 methods with dispersion agree on the sign, and span 0.10 eV, or 36% of r²SCAN+rVV10's value. RPBE, without dispersion, has the same sign as r²SCAN+rVV10.", "zero_point_term_to_add_eV": {"r²SCAN+rVV10": -0.13}}], "rate_constants": {"about": "log₁₀ of rates in s⁻¹ over one saddle at one site, by harmonic transition-state theory. Each takes its method's energies, and r²SCAN+rVV10's quantum vibrations of the atoms that the zero-point terms cover, with those under 50 cm⁻¹ raised to that. The spread is that of the methods with dispersion. It isn't the whole error, since tunnelling, other paths, anharmonic motion and the other atoms' entropy are left out. None is given where a barrier is too low for the theory, or from a molecule that the method binds by under 3kT. They haven't been checked against measurements, and aren't rates of growth or etching.", "tables": [{"of": "From the surface before the step over the saddle.", "rates": [{"celsius": 1100, "log10_per_second": {"r²SCAN+rVV10": 6.8, "HSE06-D3(BJ)": 6.5, "rev-vdW-DF2": 7.0, "RPBE": 6.9, "ωB97M-V": 6.0}, "spread_in_decades": 1.0}, {"celsius": 1350, "log10_per_second": {"r²SCAN+rVV10": 7.8, "HSE06-D3(BJ)": 7.5, "rev-vdW-DF2": 8.0, "RPBE": 7.9, "ωB97M-V": 7.1}, "spread_in_decades": 0.9}, {"celsius": 1600, "log10_per_second": {"r²SCAN+rVV10": 8.5, "HSE06-D3(BJ)": 8.3, "rev-vdW-DF2": 8.7, "RPBE": 8.6, "ωB97M-V": 8.0}, "spread_in_decades": 0.7}]}]}, "states": {"about": "All of these are r²SCAN+rVV10's, unless a key names another method. An atom's number is its place in the cell, and a bonded neighbour is any atom within about 1.3 times the sum of the covalent radii, which at a saddle can be a mere contact. Energies count from the surface before the step, with any arriving gas far away. An imaginary wavenumber is from DFT's curvature along a direction that the optimiser's model gave, so its size is a lower limit. Stiff vibrations are the harmonic ones above 1300 cm⁻¹, of the atoms around the reacting bonds alone. A slab's gap and edges are those of the whole thin slab at its k-points, surface states and underside included, so they aren't the material's own. Those points omit Γ, so they can overstate even the slab's gap, and serve only to compare states. Where a molecule has no bound empty level, its LUMO is a state of its box. The dipole is the whole cell's, and is positive where its positive end is on top.", "in_order": [{"state": "the surface before the step", "is": "a minimum", "energy_eV": 0.0, "lengths_Å": {"H113–H114": 2.61, "Al2–H113": 1.59, "N6–H114": 1.02}, "stiff_vibrations_per_cm": [1872, 3441], "bonded_neighbours_Å": {"Al2": "H113 1.59, N22 1.90, N23 1.90, N6 1.93", "N6": "H114 1.02, Al26 1.88, Al27 1.88, Al2 1.93", "H113": "Al2 1.59", "H114": "N6 1.02"}, "bader_charges_e": {"Al2": 2.45, "N6": -2.04, "H113": -0.77, "H114": 0.35}, "gap_eV": {"r²SCAN+rVV10": 3.35, "HSE06-D3(BJ)": 4.08}, "band_edges_from_the_vacuum_eV": {"r²SCAN+rVV10": {"highest_filled": -5.85, "lowest_empty": -2.5}, "HSE06-D3(BJ)": {"highest_filled": -6.33, "lowest_empty": -2.25}}, "dipole_e_Å": 0.86}, {"state": "the path's start", "is": "a minimum", "energy_eV": 0.0, "lengths_Å": {"H113–H114": 2.61, "Al2–H113": 1.59, "N6–H114": 1.02}}, {"state": "the saddle", "is": "a saddle", "energy_eV": 1.86, "lengths_Å": {"H113–H114": 0.93, "Al2–H113": 1.83, "N6–H114": 1.58}, "angles_deg": {"Al2–H113–H114": 70, "N6–H114–H113": 146}, "imaginary_wavenumber_per_cm": 921, "stiff_vibrations_per_cm": [1763, 2092], "bonded_neighbours_Å": {"Al2": "H114 1.75, H113 1.83, N6 1.82, N23 1.84, N22 1.84", "N6": "Al2 1.82, Al26 1.83, Al27 1.83", "H113": "H114 0.93, Al2 1.83", "H114": "H113 0.93, Al2 1.75"}, "bader_charges_e": {"Al2": 2.49, "N6": -2.3, "H113": -0.41, "H114": 0.22}, "gap_eV": {"r²SCAN+rVV10": 3.47, "HSE06-D3(BJ)": 4.19}, "dipole_e_Å": 0.99}, {"state": "the path's end", "is": "a minimum", "energy_eV": 1.43, "lengths_Å": {"H113–H114": 0.77, "Al2–H113": 2.13, "N6–H114": 3.06}, "stiff_vibrations_per_cm": [3882], "bonded_neighbours_Å": {"Al2": "N6 1.77, N23 1.85, N22 1.85", "N6": "Al2 1.77, Al26 1.82, Al27 1.82", "H113": "H114 0.77", "H114": "H113 0.77"}, "bader_charges_e": {"Al2": 2.47, "N6": -2.43, "H113": 0.09, "H114": -0.14}, "gap_eV": {"r²SCAN+rVV10": 3.41, "HSE06-D3(BJ)": 4.15}, "dipole_e_Å": 1.08}, {"state": "the surface after the step", "is": "a minimum", "bonded_neighbours_Å": {"Al2": "N6 1.76, N22 1.84, N23 1.84", "N6": "Al2 1.76, Al27 1.83, Al26 1.83"}, "bader_charges_e": {"Al2": 2.43, "N6": -2.42}, "gap_eV": {"r²SCAN+rVV10": 3.45, "HSE06-D3(BJ)": 4.18}, "band_edges_from_the_vacuum_eV": {"r²SCAN+rVV10": {"highest_filled": -5.82, "lowest_empty": -2.37}, "HSE06-D3(BJ)": {"highest_filled": -6.3, "lowest_empty": -2.12}}, "dipole_e_Å": 0.98}, {"state": "the leaving gas", "is": "a molecule of H₂", "lengths_Å": {"H113–H114": 0.74}, "stiff_vibrations_per_cm": [4429], "bonded_neighbours_Å": {"H113": "H114 0.74", "H114": "H113 0.74"}, "bader_charges_e": {"H113": 0.0, "H114": 0.0}, "homo_lumo_gap_eV": {"r²SCAN+rVV10": 10.91, "HSE06-D3(BJ)": 11.48}}]}, "structures": {"about": "Positions in Å of the reacting groups and the atoms that hold them, with the vacuum along +z. The slab is periodic in its plane, so two bonded atoms may be printed a cell apart. The minima and saddles are r²SCAN+rVV10's.", "the path's start": "Al2 4.66 2.41 13.85; N6 4.66 4.34 13.72; N22 3.12 1.87 12.88; N23 6.19 1.87 12.88; Al26 3.06 4.92 12.91; Al27 6.25 4.92 12.91; H113 4.66 2.09 15.41; H114 4.66 4.61 14.71", "the saddle": "Al2 4.66 2.53 13.61; N6 4.66 4.35 13.72; N22 3.10 1.85 12.88; N23 6.21 1.85 12.88; Al26 3.10 4.93 12.95; Al27 6.21 4.93 12.95; H113 4.66 2.66 15.43; H114 4.66 3.50 15.05", "the path's end": "Al2 4.66 2.57 13.59; N6 4.66 4.34 13.73; N22 3.11 1.85 12.88; N23 6.20 1.85 12.88; Al26 3.11 4.92 12.96; Al27 6.20 4.92 12.96; H113 4.66 1.15 15.18; H114 4.66 1.85 15.52"}, "run_times": ["relaxations with the learned potential PET-MAD and D3(BJ) (114 atoms): 47 s on 8 vCPUs (AMD EPYC).", "search for the step's paths with the learned potential PET-MAD and D3(BJ) (114 atoms): 1,562 s on 16 vCPUs (AMD EPYC).", "r²SCAN+rVV10 relaxation in our DFT code, with the learned potential PET-MAD choosing the steps, 3 runs (112 to 114 atoms): 52 to 71 s each on 16 vCPUs (AMD EPYC).", "r²SCAN+rVV10 single point in our DFT code, with a search for lower electronic states, 7 runs (112 to 114 atoms): 88 to 158 s each on 16 vCPUs (AMD EPYC).", "r²SCAN+rVV10 search for saddles and their ends in our DFT code, with the learned potential PET-MAD choosing the steps (114 atoms): 383 s on 16 vCPUs (AMD EPYC).", "r²SCAN+rVV10 relaxation of a molecule in our DFT code, with the learned potential PET-MAD choosing the steps (2 atoms): 17 s on 8 vCPUs (Intel Xeon).", "r²SCAN+rVV10 single point of a molecule in our DFT code, with a search for lower electronic states (2 atoms): 27 s on 8 vCPUs (Intel Xeon).", "rev-vdW-DF2 single point of a molecule in our DFT code, with a search for lower electronic states (2 atoms): 14 s on 8 vCPUs (Intel Xeon).", "RPBE single point of a molecule in our DFT code, with a search for lower electronic states (2 atoms): 6 s on 8 vCPUs (Intel Xeon).", "HSE06-D3(BJ) single point of a molecule in our DFT code, with a search for lower electronic states (2 atoms): 10 s on 8 vCPUs (Intel Xeon).", "ωB97M-V single point of a molecule in our DFT code, with a search for lower electronic states (2 atoms): 43 s on 8 vCPUs (AMD EPYC).", "rev-vdW-DF2 single point in our DFT code, with a search for lower electronic states (114 atoms): 70 s on 16 vCPUs (AMD EPYC).", "RPBE single point in our DFT code, with a search for lower electronic states (114 atoms): 46 s on 16 vCPUs (AMD EPYC).", "HSE06-D3(BJ) single point in our DFT code, with a search for lower electronic states (114 atoms): 16 s on one H200.", "ωB97M-V single point in our DFT code, with a search for lower electronic states (114 atoms): 33 s on one H200.", "rev-vdW-DF2 single points on 3 structures in our DFT code, with a search for lower electronic states (114 atoms): 215 s on 16 vCPUs (AMD EPYC).", "RPBE single points on 3 structures in our DFT code, with a search for lower electronic states (114 atoms): 169 s on 16 vCPUs (AMD EPYC).", "HSE06-D3(BJ) single points on 3 structures in our DFT code, with a search for lower electronic states (114 atoms): 75 s on one H200.", "ωB97M-V single points on 3 structures in our DFT code, with a search for lower electronic states (114 atoms): 133 s on one H200.", "r²SCAN+rVV10 force constants by finite differences in our DFT code, 4 runs (112 to 114 atoms): 371 to 523 s each on 16 vCPUs (AMD EPYC).", "r²SCAN+rVV10 force constants by finite differences in our DFT code (2 atoms): 38 s on 8 vCPUs (AMD EPYC)."]}